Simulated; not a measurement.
{"material": "Ni₂Ge on BeTe(001)", "family": "semiconductors under one contact", "design": {"semiconductor": "BeTe", "face": "(001)", "contact": "Ni2Ge"}, "name": "Ni₂Ge on BeTe(001)", "semiconductor": "BeTe", "semiconductor_face": "(001)", "contact": "Ni2Ge", "contact_structure": "Co₂Si type", "contact_space_group": "Pnma", "spin": "none, so any magnetic order is left out", "terminating_element": null, "segregated_element": null, "method": "Periodic cells of alternating semiconductor and contact, each with two interfaces and its own orientation of the contact, which takes the strain. The learned potential PET-MAD chose each cell's endings and arrangement. Our DFT code then relaxed all but the semiconductor's middle in r²SCAN (PAW, 480 eV). A barrier joins r²SCAN's Fermi level to the bulk's HSE06 band edges through the electrostatic potential in that middle, with spin–orbit coupling in the valence edge. It and the interface energy are means of the cell's two interfaces. The interface energy is against the bulk semiconductor and the strained contact, whose strain energy is the learned potential's, at the chemical potentials given, which are in the middle of any range that is left free, and against the pure element for any added atoms. That with no reservoir has each cell at the potentials that favour it least, of those that the two crystals allow. A relaxation has settled once its forces are under 0.12 eV/Å and the next step promises under 0.03 eV, or once they are under 0.35 eV/Å and two steps have gained under 0.03 eV.", "check_against_measurements": {"summary": "The calculated electron barriers were compared with 84 published values, for cleanly laid metals and a few silicides on 16 semiconductors, and their difference between two semiconductors under one contact was 0.42 eV off (root mean square), or 0.38 eV without two partly finished cases. Diamond, SiC, GaN and ZnO were then set aside, as their barriers had been 0.6 to 1.2 eV off in separate checks of changing the contact, and on the other eleven it was 0.30 eV off, against 0.58 eV for predicting none, with barriers that were 0.16 eV too low on average, and nearly 0.4 eV on ZnS, ZnTe and CdTe. The difference between two contacts on one III–V crystal was worse than predicting none, and so was that between two nitrides or other such compounds on Si or Ge. On Ge, counting a later comparison, six of the seven contacts that were calculated under 0.35 eV measure 0.49 to 0.60. The ordered alloys, InAs, GaSb, AlSb, AlP, BP, BAs, BeTe, CdSe, the polar faces of CdS, compound contacts on any of these but Si and Ge, hole barriers, interface energies and the effect of changing the face are unchecked.", "properties": {"electron barrier": {"bar": "missed, with an error in a change of 0.42 eV, against a bar of 0.40 and 1.50 for predicting no change, once two partly finished cases are counted", "least_change_taken_as_resolved": "0.45 eV"}}, "failed": {"a barrier's change between two contacts on one III–V crystal": "an error in a change of 0.22 eV, against a bar of 0.40 and 0.17 for predicting no change", "a barrier's change between two nitrides or other such compounds on Si or Ge": "an error in a change of 0.36 eV, against a bar of 0.40 and 0.26 for predicting no change"}}, "notes": ["every interface is clean and at 0 K; the search lets the outer 3 to 4 Å of each crystal mix, which for a reactive metal can take up most or all of the contact, as that may be only 11 Å thick", "the search is short and can miss the lowest arrangement, and the barriers have no image lowering or band bending", "the k-mesh is shifted to leave out the zone's centre, so states at a band's very edge aren't sampled; a negative barrier means that the Fermi level lies in the band, and its size is rough", "VASP supplied the band edges' small steps from the k-mesh to the true extrema, and the spin–orbit shift"], "caution": "Some of these results are doubtful; see the notes after them.", "electron_barrier_eV": 2.06, "hole_barrier_eV": 0.35, "hse06_band_gap_eV": 2.41, "interface_energy_J_per_m2": 1.38, "interface_energy_with_no_reservoir_J_per_m2": 1.61, "values_are": "means over the cells", "cells_without_a_result": 0, "barrier_standard_error_eV": 0.32, "barrier_standard_error_is": "from the difference between a cell's two interfaces", "chemical_potentials_against_the_elements_eV": {"Be": -0.47, "Te": -0.47, "Ni": -0.19, "Ge": -0.39}, "cells": [{"contact_face": "(001)", "contact_strains_percent": [5.3, -5.5], "area_angstrom2": 96.1, "formula": "Be45Ge40Ni83Te48", "electron_barrier_eV": 2.12, "hole_barrier_eV": 0.29, "interface_energy_J_per_m2": 1.4, "rough_electron_barriers_at_the_semiconductors_upper_and_lower_faces_from_the_field_in_its_middle_eV": [2.67, 1.57], "k_mesh": [4, 4, 1], "largest_force_eV_per_angstrom": 0.048, "relaxation_settled": true, "thickest_mixed_layer_angstrom": 0.0, "contact_atoms": 123, "contact_atoms_over_3.6_angstrom_from_the_semiconductors": 88, "structure_from_the_learned_potential": {"lattice_angstrom": [[4.002, 8.005, 0.0], [-8.005, 8.005, 0.0], [-2.924, -2.937, 37.971]], "species": ["Ni", "Ni", "Ni", "Ni", "Ni", "Ge", "Ge", "Ge", "Ge", "Ge", "Ni", "Ni", "Ni", "Ni", "Ni", "Ni", "Ni", "Ni", "Ni", "Ni", "Ge", "Ge", "Ge", "Ge", "Ge", "Ni", "Ni", "Ni", "Ni", "Be", "Ni", "Be", "Be", "Te", "Te", "Te", "Te", "Te", "Te", "Be", "Be", "Be", "Be", "Be", "Be", "Te", "Te", "Te", "Te", "Te", "Te", "Be", "Be", "Be", "Be", "Be", "Be", "Te", "Te", "Te", "Te", "Te", "Te", "Be", "Be", "Be", "Be", "Be", "Be", "Te", "Te", "Te", "Te", "Te", "Te", "Be", "Be", "Be", "Be", "Be", "Be", "Te", "Te", "Te", "Te", "Te", "Te", "Be", "Be", "Be", "Be", "Be", "Be", "Te", "Te", "Te", "Te", "Te", "Te", "Be", "Be", "Be", "Be", "Be", "Be", "Te", "Te", "Te", "Te", "Te", "Te", "Be", "Be", "Be", "Be", "Te", "Te", "Te", "Te", "Te", "Te", "Be", "Be", "Ni", "Ni", "Ni", "Ni", "Ni", "Ni", "Ni", "Ni", "Ge", "Ge", "Ge", "Ge", "Ge", "Ni", "Ni", "Ni", "Ni", "Ni", "Ni", "Ni", "Ni", "Ni", "Ni", "Ge", "Ge", "Ge", "Ge", "Ge", "Ni", "Ni", "Ni", "Ni", "Ni", "Ni", "Ni", "Ni", "Ni", "Ni", "Ge", "Ge", "Ge", "Ge", "Ge", "Ni", "Ni", "Ni", "Ni", "Ni", "Ni", "Ni", "Ni", "Ni", "Ni", "Ge", "Ge", "Ge", "Ge", "Ge", "Ni", "Ni", "Ni", "Ni", "Ni", "Ni", "Ni", "Ni", "Ni", "Ni", "Ge", "Ge", "Ge", "Ge", "Ge", "Ni", "Ni", "Ni", "Ni", "Ni", "Ni", "Ni", "Ni", "Ni", "Ni", "Ge", "Ge", "Ge", "Ge", "Ge", "Ni", "Ni", "Ni", "Ni", "Ni"], "cartesian_positions_angstrom": [[-0.432, 7.095, -13.69], [-3.692, 5.384, -13.644], [2.925, 8.882, -13.569], [-5.982, 10.492, -13.532], [-2.864, 11.833, -13.433], [-3.757, 9.48, -13.04], [1.833, 6.866, -12.981], [-6.743, 8.267, -12.947], [-0.559, 11.278, -12.856], [-1.514, 5.157, -12.722], [-5.162, 12.812, -12.592], [-0.324, 3.167, -12.514], [-5.964, 6.128, -12.541], [0.588, 9.276, -12.505], [-2.736, 7.386, -12.488], [-1.855, 9.68, -11.769], [-4.281, 15.137, -11.619], [0.5, 5.532, -11.607], [-4.89, 8.286, -11.344], [-2.755, 3.716, -11.32], [1.585, 3.46, -11.246], [-0.729, 7.713, -11.259], [-1.472, 1.683, -11.16], [-4.129, 5.937, -11.152], [-3.478, 13.107, -11.055], [-4.045, 10.827, -11.232], [-1.533, 12.01, -10.892], [-7.17, 9.321, -10.93], [1.504, 7.689, -10.766], [2.274, 5.79, -10.076], [-1.98, 6.011, -10.291], [-2.521, 10.054, -9.728], [-5.364, 10.07, -9.662], [-1.976, 4.001, -8.706], [-6.076, 7.96, -8.75], [-2.099, 7.943, -8.481], [-1.894, 11.972, -8.367], [1.897, 7.929, -8.372], [-5.866, 12.07, -8.298], [-0.018, 4.008, -7.152], [3.98, 8.04, -7.165], [-4.097, 7.993, -7.121], [-3.853, 3.984, -7.112], [-0.105, 7.981, -7.043], [-3.887, 12.052, -6.954], [0.0, 2.014, -5.71], [-0.033, 5.974, -5.659], [0.014, 10.004, -5.657], [-4.011, 5.999, -5.683], [-4.003, 9.982, -5.661], [-3.972, 14.077, -5.645], [-2.001, 14.008, -4.245], [-6.004, 10.006, -4.245], [2.001, 6.004, -4.245], [-2.001, 2.001, -4.245], [-2.001, 6.004, -4.245], [-2.001, 10.006, -4.245], [-6.004, 8.005, -2.83], [-6.004, 12.007, -2.83], [2.001, 8.005, -2.83], [-2.001, 4.002, -2.83], [-2.001, 8.005, -2.83], [-2.001, 12.007, -2.83], [-4.002, 4.002, -1.415], [-4.002, 8.005, -1.415], [-4.002, 12.007, -1.415], [0.0, 0.0, -1.415], [0.0, 4.002, -1.415], [0.0, 8.005, -1.415], [-4.002, 6.004, 0.0], [-4.002, 10.006, 0.0], [-4.002, 14.008, 0.0], [0.0, 2.001, 0.0], [0.0, 6.004, 0.0], [0.0, 10.006, 0.0], [-2.001, 2.001, 1.415], [-2.001, 6.004, 1.415], [-2.001, 10.006, 1.415], [-6.004, 6.004, 1.415], [-6.004, 10.006, 1.415], [2.001, 6.004, 1.415], [-2.001, 4.002, 2.83], [-2.001, 8.005, 2.83], [-2.001, 12.007, 2.83], [-6.004, 8.005, 2.83], [-6.004, 12.007, 2.83], [2.001, 8.005, 2.83], [0.0, 0.0, 4.245], [0.0, 4.002, 4.245], [0.0, 8.005, 4.245], [-4.002, 4.002, 4.245], [-4.002, 8.005, 4.245], [-4.002, 12.007, 4.245], [0.008, 2.006, 5.651], [-0.012, 5.99, 5.636], [-0.038, 10.023, 5.651], [-4.006, 5.996, 5.653], [-3.987, 10.006, 5.654], [-3.974, 14.002, 5.628], [2.017, 5.973, 6.992], [-2.025, 2.092, 7.043], [-5.981, 9.932, 7.087], [-2.002, 13.98, 7.136], [-2.006, 6.017, 7.129], [-2.021, 10.019, 7.192], [1.892, 7.995, 8.336], [-5.92, 7.977, 8.51], [-2.06, 4.011, 8.528], [-5.904, 12.005, 8.484], [-2.131, 7.991, 8.537], [-1.919, 12.031, 8.599], [-0.042, 0.057, 9.517], [0.012, 4.074, 9.682], [-0.126, 7.924, 9.765], [-3.891, 12.157, 9.931], [0.15, 1.988, 11.06], [-4.215, 14.34, 11.18], [-0.088, 5.896, 11.303], [0.241, 9.71, 11.334], [-3.813, 10.654, 11.923], [-3.899, 5.272, 12.069], [2.36, 8.813, 12.38], [-5.986, 9.909, 12.543], [1.828, 6.363, 12.898], [-7.199, 7.862, 13.01], [-1.583, 4.729, 13.05], [-0.214, 2.242, 13.615], [0.516, 8.585, 13.59], [-2.87, 6.896, 13.716], [-5.159, 11.826, 13.784], [-1.882, 13.531, 13.754], [-5.022, 7.657, 13.88], [0.646, 4.392, 13.958], [-1.746, 8.893, 13.992], [-2.464, 2.594, 14.135], [-4.151, 13.907, 14.15], [-2.754, 11.027, 14.299], [-0.419, 6.462, 14.452], [2.768, 8.053, 14.516], [-3.606, 4.585, 14.49], [-6.034, 9.561, 14.639], [-0.453, 10.292, 15.416], [-3.626, 8.737, 15.442], [1.924, 5.693, 15.454], [-1.147, 4.015, 15.469], [-6.838, 7.29, 15.494], [-1.507, 12.394, 15.77], [0.885, 7.774, 15.838], [0.073, 1.37, 15.876], [-2.284, 6.05, 15.812], [-4.581, 10.854, 15.837], [-3.749, 13.029, 16.452], [1.843, 9.847, 16.548], [-4.552, 6.544, 16.439], [1.138, 3.435, 16.468], [-1.364, 8.168, 16.539], [3.066, 7.438, 17.132], [-3.34, 4.153, 17.05], [-5.72, 8.98, 17.165], [-0.116, 5.824, 17.108], [-2.526, 10.539, 17.059], [2.143, 5.312, 17.769], [-0.303, 10.1, 17.802], [-6.678, 6.856, 17.774], [-1.063, 3.736, 17.795], [-3.487, 8.434, 17.788], [0.772, 8.018, 18.159], [-1.64, 12.738, 18.09], [-0.024, 1.644, 18.171], [-2.424, 6.336, 18.136], [-4.815, 11.205, 18.129], [-3.936, 13.402, 19.099], [1.635, 10.298, 19.123], [-4.752, 6.967, 19.088], [0.876, 3.873, 19.114], [-1.569, 8.639, 19.129], [2.707, 8.195, 19.454], [-3.704, 4.86, 19.416], [-6.095, 9.76, 19.452], [-0.488, 6.545, 19.436], [-2.89, 11.267, 19.43], [1.772, 6.081, 20.11], [-0.655, 10.802, 20.178], [-7.049, 7.627, 20.098], [-1.438, 4.469, 20.131], [-3.863, 9.169, 20.141], [0.558, 8.472, 20.742], [-1.867, 13.16, 20.72], [-0.232, 2.096, 20.769], [-2.644, 6.813, 20.723], [-5.038, 11.599, 20.764], [-4.116, 13.758, 21.395], [-2.491, 2.549, 21.46], [-4.918, 7.248, 21.41], [0.752, 4.212, 21.435], [-1.697, 8.859, 21.484], [2.869, 7.9, 21.771], [-3.558, 4.647, 21.758], [-5.948, 9.354, 21.751], [-0.319, 6.31, 21.774], [-2.777, 10.942, 21.759], [1.996, 5.717, 22.751], [-0.398, 10.267, 22.804], [-6.857, 7.179, 22.73], [-1.194, 4.047, 22.684], [-3.64, 8.662, 22.776], [0.93, 7.826, 23.116], [-1.478, 12.358, 23.064], [0.168, 1.333, 23.113], [-2.241, 6.127, 23.088], [-4.72, 10.738, 23.11], [-3.723, 12.824, 23.607], [1.904, 9.899, 23.782], [-4.511, 6.439, 23.67], [1.094, 3.499, 23.743], [-1.339, 8.195, 23.919]]}, "structure_relaxed_in_r2scan": {"lattice_angstrom": [[4.002, 8.005, 0.0], [-8.005, 8.005, 0.0], [-2.894, -2.966, 37.935]], "species": ["Ni", "Ni", "Ni", "Ni", "Ni", "Ge", "Ge", "Ge", "Ge", "Ge", "Ni", "Ni", "Ni", "Ni", "Ni", "Ni", "Ni", "Ni", "Ni", "Ni", "Ge", "Ge", "Ge", "Ge", "Ge", "Ni", "Ni", "Ni", "Ni", "Be", "Ni", "Be", "Be", "Te", "Te", "Te", "Te", "Te", "Te", "Be", "Be", "Be", "Be", "Be", "Be", "Te", "Te", "Te", "Te", "Te", "Te", "Be", "Be", "Be", "Be", "Be", "Be", "Te", "Te", "Te", "Te", "Te", "Te", "Be", "Be", "Be", "Be", "Be", "Be", "Te", "Te", "Te", "Te", "Te", "Te", "Be", "Be", "Be", "Be", "Be", "Be", "Te", "Te", "Te", "Te", "Te", "Te", "Be", "Be", "Be", "Be", "Be", "Be", "Te", "Te", "Te", "Te", "Te", "Te", "Be", "Be", "Be", "Be", "Be", "Be", "Te", "Te", "Te", "Te", "Te", "Te", "Be", "Be", "Be", "Be", "Te", "Te", "Te", "Te", "Te", "Te", "Be", "Be", "Ni", "Ni", "Ni", "Ni", "Ni", "Ni", "Ni", "Ni", "Ge", "Ge", "Ge", "Ge", "Ge", "Ni", "Ni", "Ni", "Ni", "Ni", "Ni", "Ni", "Ni", "Ni", "Ni", "Ge", "Ge", "Ge", "Ge", "Ge", "Ni", "Ni", "Ni", "Ni", "Ni", "Ni", "Ni", "Ni", "Ni", "Ni", "Ge", "Ge", "Ge", "Ge", "Ge", "Ni", "Ni", "Ni", "Ni", "Ni", "Ni", "Ni", "Ni", "Ni", "Ni", "Ge", "Ge", "Ge", "Ge", "Ge", "Ni", "Ni", "Ni", "Ni", "Ni", "Ni", "Ni", "Ni", "Ni", "Ni", "Ge", "Ge", "Ge", "Ge", "Ge", "Ni", "Ni", "Ni", "Ni", "Ni", "Ni", "Ni", "Ni", "Ni", "Ni", "Ge", "Ge", "Ge", "Ge", "Ge", "Ni", "Ni", "Ni", "Ni", "Ni"], "cartesian_positions_angstrom": [[-0.44, 7.12, -13.645], [-3.702, 5.381, -13.605], [2.92, 8.884, -13.499], [-5.991, 10.474, -13.496], [-2.862, 11.778, -13.398], [-3.789, 9.44, -13.043], [1.832, 6.859, -12.993], [-6.737, 8.233, -12.964], [-0.555, 11.278, -12.852], [-1.499, 5.154, -12.734], [-5.154, 12.828, -12.583], [-0.327, 3.163, -12.482], [-5.988, 6.092, -12.516], [0.599, 9.29, -12.464], [-2.737, 7.369, -12.45], [-1.864, 9.682, -11.801], [-4.292, 15.127, -11.628], [0.501, 5.544, -11.602], [-4.905, 8.276, -11.32], [-2.748, 3.755, -11.31], [1.595, 3.476, -11.244], [-0.739, 7.732, -11.239], [-1.471, 1.702, -11.096], [-4.136, 5.933, -11.13], [-3.501, 13.099, -11.001], [-4.06, 10.802, -11.226], [-1.546, 12.004, -10.89], [-7.164, 9.323, -10.962], [1.499, 7.699, -10.765], [2.287, 5.809, -10.044], [-1.984, 6.016, -10.255], [-2.511, 10.049, -9.744], [-5.363, 10.07, -9.654], [-1.988, 3.97, -8.713], [-6.08, 7.977, -8.738], [-2.078, 7.958, -8.484], [-1.904, 11.965, -8.376], [1.917, 7.889, -8.369], [-5.882, 12.069, -8.308], [-0.026, 4.012, -7.14], [4.002, 8.05, -7.152], [-4.085, 7.991, -7.111], [-3.865, 3.983, -7.113], [-0.097, 7.976, -7.037], [-3.895, 12.054, -6.958], [-0.007, 2.017, -5.708], [-0.037, 5.975, -5.658], [0.015, 10.001, -5.667], [-4.01, 5.996, -5.691], [-3.997, 9.988, -5.662], [-3.97, 14.076, -5.65], [-2.001, 14.008, -4.245], [-6.004, 10.006, -4.245], [2.001, 6.004, -4.245], [-2.001, 2.001, -4.245], [-2.001, 6.004, -4.245], [-2.001, 10.006, -4.245], [-6.004, 8.005, -2.83], [-6.004, 12.007, -2.83], [2.001, 8.005, -2.83], [-2.001, 4.002, -2.83], [-2.001, 8.005, -2.83], [-2.001, 12.007, -2.83], [-4.002, 4.002, -1.415], [-4.002, 8.005, -1.415], [-4.002, 12.007, -1.415], [0.0, 0.0, -1.415], [0.0, 4.002, -1.415], [0.0, 8.005, -1.415], [-4.002, 6.004, 0.0], [-4.002, 10.006, 0.0], [-4.002, 14.008, 0.0], [0.0, 2.001, 0.0], [0.0, 6.004, 0.0], [0.0, 10.006, 0.0], [-2.001, 2.001, 1.415], [-2.001, 6.004, 1.415], [-2.001, 10.006, 1.415], [-6.004, 6.004, 1.415], [-6.004, 10.006, 1.415], [2.001, 6.004, 1.415], [-2.001, 4.002, 2.83], [-2.001, 8.005, 2.83], [-2.001, 12.007, 2.83], [-6.004, 8.005, 2.83], [-6.004, 12.007, 2.83], [2.001, 8.005, 2.83], [0.0, 0.0, 4.245], [0.0, 4.002, 4.245], [0.0, 8.005, 4.245], [-4.002, 4.002, 4.245], [-4.002, 8.005, 4.245], [-4.002, 12.007, 4.245], [0.009, 2.007, 5.654], [-0.011, 5.986, 5.648], [-0.035, 10.023, 5.652], [-4.0, 5.995, 5.661], [-3.986, 10.004, 5.653], [-3.983, 14.001, 5.637], [2.017, 5.963, 7.006], [-2.025, 2.072, 7.032], [-5.978, 9.935, 7.072], [-2.001, 13.983, 7.119], [-2.006, 6.016, 7.123], [-2.018, 10.015, 7.166], [1.904, 7.991, 8.341], [-5.92, 7.985, 8.492], [-2.034, 3.991, 8.521], [-5.89, 11.987, 8.496], [-2.12, 7.993, 8.525], [-1.925, 12.027, 8.577], [-0.038, 0.029, 9.543], [0.04, 4.066, 9.71], [-0.116, 7.902, 9.775], [-3.873, 12.133, 9.964], [0.165, 1.96, 11.1], [-4.172, 14.298, 11.169], [-0.094, 5.882, 11.277], [0.284, 9.676, 11.339], [-3.796, 10.631, 11.941], [-3.869, 5.322, 12.095], [2.368, 8.795, 12.434], [-5.964, 9.945, 12.586], [1.844, 6.394, 12.858], [-7.239, 7.879, 12.981], [-1.571, 4.728, 13.038], [-0.206, 2.237, 13.642], [0.509, 8.595, 13.616], [-2.848, 6.896, 13.787], [-5.134, 11.815, 13.832], [-1.93, 13.507, 13.749], [-5.026, 7.625, 13.903], [0.665, 4.408, 13.894], [-1.746, 8.899, 13.992], [-2.464, 2.61, 14.145], [-4.185, 13.934, 14.144], [-2.741, 11.014, 14.312], [-0.412, 6.462, 14.448], [2.755, 8.062, 14.543], [-3.602, 4.582, 14.503], [-6.02, 9.53, 14.661], [-0.447, 10.29, 15.413], [-3.619, 8.731, 15.447], [1.901, 5.683, 15.447], [-1.099, 4.012, 15.447], [-6.854, 7.284, 15.482], [-1.494, 12.39, 15.774], [0.888, 7.749, 15.872], [0.089, 1.355, 15.903], [-2.26, 6.017, 15.851], [-4.575, 10.826, 15.859], [-3.738, 13.006, 16.393], [1.854, 9.843, 16.511], [-4.548, 6.546, 16.415], [1.155, 3.416, 16.465], [-1.369, 8.167, 16.504], [3.071, 7.435, 17.215], [-3.322, 4.15, 17.096], [-5.733, 8.97, 17.234], [-0.105, 5.825, 17.178], [-2.535, 10.536, 17.098], [2.168, 5.286, 17.732], [-0.307, 10.101, 17.778], [-6.665, 6.814, 17.728], [-1.045, 3.728, 17.764], [-3.486, 8.412, 17.766], [0.762, 8.041, 18.178], [-1.634, 12.707, 18.106], [-0.029, 1.653, 18.194], [-2.417, 6.338, 18.166], [-4.811, 11.186, 18.157], [-3.935, 13.414, 19.066], [1.613, 10.352, 19.09], [-4.773, 6.976, 19.063], [0.865, 3.915, 19.088], [-1.592, 8.675, 19.104], [2.674, 8.269, 19.487], [-3.727, 4.894, 19.432], [-6.125, 9.825, 19.494], [-0.506, 6.597, 19.465], [-2.915, 11.302, 19.46], [1.764, 6.133, 20.026], [-0.673, 10.833, 20.136], [-7.074, 7.676, 19.996], [-1.453, 4.511, 20.07], [-3.892, 9.197, 20.076], [0.551, 8.505, 20.778], [-1.898, 13.186, 20.806], [-0.235, 2.15, 20.84], [-2.676, 6.834, 20.773], [-5.053, 11.646, 20.868], [-4.158, 13.832, 21.329], [-2.503, 2.588, 21.414], [-4.948, 7.289, 21.362], [0.722, 4.287, 21.381], [-1.7, 8.87, 21.447], [2.854, 7.949, 21.788], [-3.572, 4.654, 21.755], [-5.953, 9.365, 21.76], [-0.353, 6.361, 21.796], [-2.772, 10.925, 21.753], [1.984, 5.721, 22.715], [-0.381, 10.246, 22.765], [-6.858, 7.152, 22.696], [-1.196, 4.056, 22.645], [-3.611, 8.618, 22.741], [0.946, 7.805, 23.134], [-1.467, 12.308, 23.077], [0.203, 1.289, 23.133], [-2.253, 6.108, 23.105], [-4.687, 10.675, 23.13], [-3.732, 12.808, 23.474], [1.93, 9.884, 23.701], [-4.535, 6.414, 23.586], [1.115, 3.478, 23.636], [-1.318, 8.167, 23.861]]}}, {"contact_face": "(001)", "contact_strains_percent": [3.3, -6.3], "area_angstrom2": 112.1, "formula": "Be55Ge48Ni94Te63", "electron_barrier_eV": 2.0, "hole_barrier_eV": 0.41, "interface_energy_J_per_m2": 1.36, "rough_electron_barriers_at_the_semiconductors_upper_and_lower_faces_from_the_field_in_its_middle_eV": [2.32, 1.69], "k_mesh": [4, 2, 1], "largest_force_eV_per_angstrom": 0.042, "relaxation_settled": true, "thickest_mixed_layer_angstrom": 0.8, "contact_atoms": 142, "contact_atoms_over_3.6_angstrom_from_the_semiconductors": 106, "structure_from_the_learned_potential": {"lattice_angstrom": [[4.002, 8.005, 0.0], [-12.007, 4.002, 0.0], [-1.975, -0.996, 39.992]], "species": ["Ni", "Ni", "Ni", "Ni", "Ni", "Ni", "Ge", "Ge", "Ge", "Ge", "Ge", "Ge", "Ni", "Ni", "Ni", "Ni", "Ni", "Ni", "Ni", "Ni", "Ni", "Ni", "Ge", "Ge", "Ni", "Ge", "Ge", "Ge", "Ge", "Ni", "Ni", "Ni", "Ni", "Ni", "Te", "Te", "Te", "Te", "Te", "Te", "Te", "Be", "Be", "Be", "Be", "Be", "Be", "Be", "Te", "Te", "Te", "Te", "Te", "Te", "Te", "Be", "Be", "Be", "Be", "Be", "Be", "Be", "Te", "Te", "Te", "Te", "Te", "Te", "Te", "Be", "Be", "Be", "Be", "Be", "Be", "Be", "Te", "Te", "Te", "Te", "Te", "Te", "Te", "Be", "Be", "Be", "Be", "Be", "Be", "Be", "Te", "Te", "Te", "Te", "Te", "Te", "Te", "Be", "Be", "Be", "Be", "Be", "Be", "Be", "Te", "Te", "Te", "Te", "Te", "Te", "Te", "Be", "Be", "Be", "Be", "Be", "Be", "Be", "Te", "Te", "Te", "Te", "Te", "Te", "Te", "Be", "Be", "Be", "Be", "Be", "Be", "Be", "Te", "Te", "Te", "Te", "Te", "Te", "Te", "Be", "Be", "Be", "Be", "Be", "Te", "Te", "Te", "Te", "Te", "Te", "Te", "Ni", "Be", "Ni", "Ni", "Ni", "Ni", "Ni", "Ge", "Ge", "Ge", "Ge", "Ge", "Ge", "Ni", "Ni", "Ni", "Ni", "Ni", "Ni", "Ni", "Ni", "Ni", "Ni", "Ni", "Ni", "Ge", "Ge", "Ge", "Ge", "Ge", "Ge", "Ni", "Ni", "Ni", "Ni", "Ni", "Ni", "Ni", "Ni", "Ni", "Ni", "Ni", "Ni", "Ge", "Ge", "Ge", "Ge", "Ge", "Ge", "Ni", "Ni", "Ni", "Ni", "Ni", "Ni", "Ni", "Ni", "Ni", "Ni", "Ni", "Ni", "Ge", "Ge", "Ge", "Ge", "Ge", "Ge", "Ni", "Ni", "Ni", "Ni", "Ni", "Ni", "Ni", "Ni", "Ni", "Ni", "Ni", "Ni", "Ge", "Ge", "Ge", "Ge", "Ge", "Ge", "Ni", "Ni", "Ni", "Ni", "Ni", "Ni", "Ni", "Ni", "Ni", "Ni", "Ni", "Ni", "Ge", "Ge", "Ge", "Ge", "Ge", "Ge", "Ni", "Ni", "Ni", "Ni", "Ni", "Ni"], "cartesian_positions_angstrom": [[-3.781, 9.841, -16.322], [-7.087, 7.832, -16.214], [-10.469, 5.855, -16.159], [2.26, 7.842, -16.119], [-4.389, 3.908, -15.93], [-1.275, 5.853, -15.811], [-8.141, 5.799, -15.506], [-5.535, 1.875, -15.432], [-4.801, 7.846, -15.344], [-11.484, 3.849, -15.343], [1.121, 5.904, -15.267], [-2.211, 3.891, -14.954], [-0.094, 8.047, -15.12], [-6.835, 3.897, -15.086], [-9.557, 8.001, -14.96], [-6.209, 9.899, -15.048], [-0.819, 1.998, -14.891], [-3.684, 5.915, -14.58], [-9.516, 4.305, -14.225], [-6.186, 6.291, -14.181], [-0.075, 4.353, -13.991], [-8.784, 10.338, -14.12], [-1.948, 7.338, -13.959], [-4.19, 10.311, -14.011], [-3.82, 2.383, -13.872], [1.794, 8.444, -13.764], [-7.491, 8.387, -13.769], [1.179, 2.396, -13.658], [-5.159, 4.3, -13.351], [-8.531, 6.406, -13.323], [-4.019, 8.092, -13.046], [-0.004, 0.395, -12.98], [-0.202, 8.116, -12.648], [-7.475, 4.133, -12.696], [-0.054, 5.819, -11.658], [-8.039, 10.274, -11.534], [-4.076, 6.112, -11.386], [-3.938, 2.115, -11.275], [-3.912, 10.008, -11.265], [0.041, 2.06, -11.078], [-8.017, 5.898, -11.021], [1.929, 5.979, -10.126], [-1.966, 5.93, -10.087], [-6.026, 10.07, -10.007], [-5.918, 2.008, -9.871], [-2.0, 2.027, -9.829], [-5.941, 6.06, -9.834], [-10.03, 5.946, -9.705], [-1.966, 7.948, -8.569], [1.959, 7.944, -8.556], [2.013, 4.066, -8.512], [-6.003, 8.087, -8.511], [-2.001, 4.045, -8.485], [-5.977, 4.01, -8.455], [-10.021, 3.929, -8.413], [-3.972, 8.018, -7.116], [-0.004, 7.977, -7.092], [0.01, 4.031, -7.083], [3.945, 7.968, -7.075], [-8.007, 8.044, -7.08], [-3.985, 4.011, -7.045], [-7.989, 3.985, -7.04], [-0.006, 1.999, -5.688], [-0.0, 6.002, -5.65], [-8.005, 6.019, -5.675], [-8.015, 10.004, -5.638], [-3.998, 1.987, -5.671], [-4.002, 6.024, -5.668], [-3.984, 9.988, -5.655], [-6.004, 10.006, -4.245], [-10.006, 6.004, -4.245], [-6.004, 2.001, -4.245], [-6.004, 6.004, -4.245], [2.001, 6.004, -4.245], [-2.001, 2.001, -4.245], [-2.001, 6.004, -4.245], [-10.006, 4.002, -2.83], [-10.006, 8.005, -2.83], [-6.004, 4.002, -2.83], [-6.004, 8.005, -2.83], [2.001, 8.005, -2.83], [-2.001, 4.002, -2.83], [-2.001, 8.005, -2.83], [-4.002, 8.005, -1.415], [-8.005, 4.002, -1.415], [0.0, 8.005, -1.415], [-4.002, 4.002, -1.415], [-8.005, 8.005, -1.415], [4.002, 8.005, -1.415], [0.0, 4.002, -1.415], [-4.002, 10.006, 0.0], [-8.005, 6.004, 0.0], [-4.002, 2.001, 0.0], [-4.002, 6.004, 0.0], [-8.005, 10.006, 0.0], [0.0, 2.001, 0.0], [0.0, 6.004, 0.0], [-2.001, 6.004, 1.415], [-2.001, 10.006, 1.415], [2.001, 6.004, 1.415], [-2.001, 2.001, 1.415], [-6.004, 6.004, 1.415], [-6.004, 10.006, 1.415], [-10.006, 6.004, 1.415], [-2.001, 8.005, 2.83], [-6.004, 4.002, 2.83], [2.001, 8.005, 2.83], [-2.001, 4.002, 2.83], [-6.004, 8.005, 2.83], [-10.006, 4.002, 2.83], [-10.006, 8.005, 2.83], [0.0, 4.002, 4.245], [0.0, 8.005, 4.245], [-8.005, 8.005, 4.245], [4.002, 8.005, 4.245], [-4.002, 4.002, 4.245], [-4.002, 8.005, 4.245], [-8.005, 4.002, 4.245], [-0.004, 5.997, 5.655], [-4.015, 2.0, 5.644], [-7.984, 9.981, 5.681], [-0.003, 1.996, 5.643], [-4.016, 6.014, 5.634], [-4.011, 10.008, 5.657], [-7.991, 6.022, 5.669], [-2.028, 6.003, 7.024], [-2.014, 1.906, 7.052], [1.998, 5.978, 7.111], [-6.018, 2.043, 7.055], [-10.008, 5.937, 7.102], [-5.982, 6.148, 7.109], [-5.969, 9.987, 7.172], [1.948, 3.918, 8.522], [2.112, 7.969, 8.476], [-2.079, 3.974, 8.43], [-5.982, 4.112, 8.451], [-2.038, 8.004, 8.454], [-10.074, 3.981, 8.529], [-5.996, 8.041, 8.663], [0.073, 8.025, 9.633], [-8.029, 4.029, 9.707], [-0.102, 3.92, 9.785], [-4.022, 4.072, 9.896], [-3.965, 8.088, 9.987], [-4.251, 1.952, 11.04], [-8.647, 6.171, 11.115], [0.183, 5.934, 11.104], [-0.649, 1.826, 11.511], [-3.628, 6.021, 11.417], [-3.795, 10.355, 11.458], [-7.595, 9.719, 11.61], [2.228, 4.476, 11.922], [-10.486, 5.832, 12.788], [-1.547, 5.81, 12.877], [-7.386, 7.545, 12.781], [-9.279, 3.643, 13.027], [0.109, 3.606, 13.16], [-2.852, 1.687, 13.052], [-8.0, 5.443, 13.765], [-7.549, 11.484, 13.69], [-5.136, 7.461, 13.681], [-2.193, 3.776, 13.863], [1.385, 5.538, 13.782], [-1.303, 9.362, 13.71], [-3.776, 5.588, 13.949], [-6.854, 3.193, 13.894], [-0.705, 1.413, 14.164], [-6.278, 9.452, 14.002], [-0.03, 7.399, 14.191], [-9.498, 7.4, 14.231], [-10.116, 5.0, 14.913], [-3.476, 8.83, 14.76], [2.564, 7.081, 15.039], [-4.144, 3.016, 14.914], [-0.574, 5.062, 15.083], [-6.927, 6.997, 15.146], [-5.569, 4.832, 15.234], [-2.136, 6.838, 15.183], [-4.753, 10.782, 15.275], [-8.142, 8.955, 15.353], [0.602, 2.898, 15.457], [1.238, 8.96, 15.369], [-7.044, 10.901, 16.098], [-1.691, 2.914, 16.135], [-4.456, 6.834, 16.055], [-7.789, 4.805, 16.13], [1.69, 4.909, 16.269], [-1.089, 8.814, 16.13], [-3.055, 4.894, 16.469], [-9.078, 6.839, 16.665], [-6.379, 2.855, 16.477], [0.295, 6.89, 16.686], [-0.408, 0.877, 16.643], [-5.732, 8.872, 16.533], [-6.754, 6.841, 17.445], [-0.807, 4.882, 17.425], [-10.1, 4.824, 17.351], [-3.422, 8.843, 17.228], [-4.113, 2.882, 17.321], [2.559, 6.865, 17.449], [-5.402, 4.948, 17.69], [0.547, 2.995, 17.806], [-4.696, 10.953, 17.689], [-2.126, 6.953, 17.701], [1.203, 9.003, 17.768], [-8.072, 8.968, 17.742], [-4.753, 7.384, 18.546], [1.141, 5.38, 18.68], [-8.152, 5.36, 18.62], [-1.506, 9.403, 18.56], [-2.189, 3.383, 18.628], [-7.479, 11.374, 18.596], [-3.485, 5.49, 19.015], [-9.474, 7.506, 18.979], [-6.784, 3.498, 18.996], [-0.189, 7.517, 19.017], [-0.835, 1.5, 19.011], [-6.102, 9.496, 18.908], [-7.172, 7.497, 19.763], [-1.218, 5.479, 19.791], [-10.541, 5.489, 19.712], [-3.84, 9.491, 19.716], [-4.511, 3.479, 19.775], [2.124, 7.495, 19.768], [-5.832, 5.489, 20.212], [0.093, 3.47, 20.269], [-9.176, 3.5, 20.187], [-2.505, 7.497, 20.234], [-3.176, 1.489, 20.277], [-8.577, 9.476, 20.21], [-4.793, 7.51, 20.976], [1.167, 5.485, 21.039], [-8.121, 5.497, 21.006], [-1.435, 9.524, 20.998], [-2.189, 3.504, 21.064], [-7.527, 11.5, 20.954], [-3.536, 5.364, 21.474], [-9.546, 7.357, 21.344], [-6.734, 3.41, 21.452], [-0.121, 7.404, 21.413], [-0.85, 1.384, 21.404], [-6.194, 9.389, 21.265], [-6.683, 6.91, 22.258], [-0.77, 4.968, 22.29], [-10.146, 4.988, 22.151], [-3.37, 8.995, 22.192], [-4.119, 2.978, 22.379], [2.512, 6.995, 22.256], [-5.419, 4.844, 22.883], [0.518, 2.857, 22.652], [-4.787, 10.839, 22.514], [-2.09, 6.878, 22.567], [1.212, 8.906, 22.699], [-8.112, 8.805, 22.534], [-4.344, 6.913, 23.401], [1.612, 4.845, 23.394], [-7.779, 4.81, 23.334], [-1.032, 8.927, 23.53], [-1.774, 2.922, 23.508], [-7.117, 10.848, 23.269]]}, "structure_relaxed_in_r2scan": {"lattice_angstrom": [[4.002, 8.005, 0.0], [-12.007, 4.002, 0.0], [-1.986, -0.992, 40.004]], "species": ["Ni", "Ni", "Ni", "Ni", "Ni", "Ni", "Ge", "Ge", "Ge", "Ge", "Ge", "Ge", "Ni", "Ni", "Ni", "Ni", "Ni", "Ni", "Ni", "Ni", "Ni", "Ni", "Ge", "Ge", "Ni", "Ge", "Ge", "Ge", "Ge", "Ni", "Ni", "Ni", "Ni", "Ni", "Te", "Te", "Te", "Te", "Te", "Te", "Te", "Be", "Be", "Be", "Be", "Be", "Be", "Be", "Te", "Te", "Te", "Te", "Te", "Te", "Te", "Be", "Be", "Be", "Be", "Be", "Be", "Be", "Te", "Te", "Te", "Te", "Te", "Te", "Te", "Be", "Be", "Be", "Be", "Be", "Be", "Be", "Te", "Te", "Te", "Te", "Te", "Te", "Te", "Be", "Be", "Be", "Be", "Be", "Be", "Be", "Te", "Te", "Te", "Te", "Te", "Te", "Te", "Be", "Be", "Be", "Be", "Be", "Be", "Be", "Te", "Te", "Te", "Te", "Te", "Te", "Te", "Be", "Be", "Be", "Be", "Be", "Be", "Be", "Te", "Te", "Te", "Te", "Te", "Te", "Te", "Be", "Be", "Be", "Be", "Be", "Be", "Be", "Te", "Te", "Te", "Te", "Te", "Te", "Te", "Be", "Be", "Be", "Be", "Be", "Te", "Te", "Te", "Te", "Te", "Te", "Te", "Ni", "Be", "Ni", "Ni", "Ni", "Ni", "Ni", "Ge", "Ge", "Ge", "Ge", "Ge", "Ge", "Ni", "Ni", "Ni", "Ni", "Ni", "Ni", "Ni", "Ni", "Ni", "Ni", "Ni", "Ni", "Ge", "Ge", "Ge", "Ge", "Ge", "Ge", "Ni", "Ni", "Ni", "Ni", "Ni", "Ni", "Ni", "Ni", "Ni", "Ni", "Ni", "Ni", "Ge", "Ge", "Ge", "Ge", "Ge", "Ge", "Ni", "Ni", "Ni", "Ni", "Ni", "Ni", "Ni", "Ni", "Ni", "Ni", "Ni", "Ni", "Ge", "Ge", "Ge", "Ge", "Ge", "Ge", "Ni", "Ni", "Ni", "Ni", "Ni", "Ni", "Ni", "Ni", "Ni", "Ni", "Ni", "Ni", "Ge", "Ge", "Ge", "Ge", "Ge", "Ge", "Ni", "Ni", "Ni", "Ni", "Ni", "Ni", "Ni", "Ni", "Ni", "Ni", "Ni", "Ni", "Ge", "Ge", "Ge", "Ge", "Ge", "Ge", "Ni", "Ni", "Ni", "Ni", "Ni", "Ni"], "cartesian_positions_angstrom": [[-3.823, 9.812, -16.259], [-7.122, 7.82, -16.173], [-10.475, 5.866, -16.105], [2.255, 7.851, -16.09], [-4.404, 3.907, -15.921], [-1.279, 5.859, -15.823], [-8.138, 5.759, -15.526], [-5.534, 1.874, -15.445], [-4.803, 7.822, -15.33], [-11.486, 3.845, -15.356], [1.108, 5.917, -15.253], [-2.203, 3.891, -14.984], [-0.101, 8.068, -15.131], [-6.846, 3.866, -15.069], [-9.566, 8.015, -14.957], [-6.232, 9.89, -15.04], [-0.846, 1.981, -14.863], [-3.693, 5.886, -14.574], [-9.542, 4.312, -14.216], [-6.212, 6.284, -14.18], [-0.084, 4.364, -13.986], [-8.772, 10.336, -14.094], [-1.946, 7.315, -13.973], [-4.241, 10.326, -13.973], [-3.779, 2.392, -13.894], [1.781, 8.428, -13.73], [-7.502, 8.374, -13.773], [1.166, 2.418, -13.652], [-5.178, 4.29, -13.378], [-8.539, 6.384, -13.335], [-4.014, 8.083, -13.032], [0.001, 0.389, -12.964], [-0.229, 8.119, -12.639], [-7.499, 4.141, -12.683], [-0.068, 5.841, -11.623], [-8.043, 10.262, -11.517], [-4.059, 6.084, -11.36], [-3.925, 2.138, -11.292], [-3.901, 10.004, -11.269], [0.052, 2.076, -11.084], [-8.023, 5.917, -11.015], [1.921, 5.996, -10.106], [-1.974, 5.95, -10.052], [-6.022, 10.061, -10.002], [-5.898, 2.015, -9.876], [-1.994, 2.017, -9.837], [-5.938, 6.072, -9.846], [-10.026, 5.94, -9.709], [-1.967, 7.967, -8.556], [1.963, 7.953, -8.546], [2.008, 4.061, -8.514], [-5.995, 8.083, -8.508], [-1.997, 4.036, -8.489], [-5.984, 4.019, -8.468], [-10.023, 3.932, -8.416], [-3.971, 8.026, -7.107], [-0.002, 7.988, -7.087], [0.01, 4.03, -7.081], [3.951, 7.972, -7.07], [-8.007, 8.038, -7.084], [-3.988, 4.009, -7.054], [-7.989, 3.987, -7.046], [-0.006, 2.002, -5.687], [-0.001, 6.009, -5.654], [-8.006, 6.018, -5.678], [-8.014, 10.003, -5.643], [-3.997, 1.992, -5.672], [-4.002, 6.022, -5.673], [-3.984, 9.998, -5.655], [-6.004, 10.006, -4.245], [-10.006, 6.004, -4.245], [-6.004, 2.001, -4.245], [-6.004, 6.004, -4.245], [2.001, 6.004, -4.245], [-2.001, 2.001, -4.245], [-2.001, 6.004, -4.245], [-10.006, 4.002, -2.83], [-10.006, 8.005, -2.83], [-6.004, 4.002, -2.83], [-6.004, 8.005, -2.83], [2.001, 8.005, -2.83], [-2.001, 4.002, -2.83], [-2.001, 8.005, -2.83], [-4.002, 8.005, -1.415], [-8.005, 4.002, -1.415], [0.0, 8.005, -1.415], [-4.002, 4.002, -1.415], [-8.005, 8.005, -1.415], [4.002, 8.005, -1.415], [0.0, 4.002, -1.415], [-4.002, 10.006, 0.0], [-8.005, 6.004, 0.0], [-4.002, 2.001, 0.0], [-4.002, 6.004, 0.0], [-8.005, 10.006, 0.0], [0.0, 2.001, 0.0], [0.0, 6.004, 0.0], [-2.001, 6.004, 1.415], [-2.001, 10.006, 1.415], [2.001, 6.004, 1.415], [-2.001, 2.001, 1.415], [-6.004, 6.004, 1.415], [-6.004, 10.006, 1.415], [-10.006, 6.004, 1.415], [-2.001, 8.005, 2.83], [-6.004, 4.002, 2.83], [2.001, 8.005, 2.83], [-2.001, 4.002, 2.83], [-6.004, 8.005, 2.83], [-10.006, 4.002, 2.83], [-10.006, 8.005, 2.83], [0.0, 4.002, 4.245], [0.0, 8.005, 4.245], [-8.005, 8.005, 4.245], [4.002, 8.005, 4.245], [-4.002, 4.002, 4.245], [-4.002, 8.005, 4.245], [-8.005, 4.002, 4.245], [0.004, 5.992, 5.664], [-4.014, 1.997, 5.642], [-7.99, 9.98, 5.688], [-0.003, 1.991, 5.642], [-4.007, 6.016, 5.63], [-4.008, 10.008, 5.659], [-7.994, 6.023, 5.668], [-2.023, 5.998, 7.024], [-2.017, 1.908, 7.04], [2.005, 5.982, 7.108], [-6.01, 2.039, 7.046], [-10.009, 5.922, 7.078], [-5.971, 6.147, 7.083], [-5.969, 9.98, 7.152], [1.914, 3.889, 8.506], [2.11, 7.97, 8.473], [-2.075, 3.969, 8.424], [-5.979, 4.116, 8.428], [-2.033, 8.007, 8.456], [-10.075, 3.974, 8.515], [-5.995, 8.034, 8.64], [0.07, 7.993, 9.647], [-8.012, 4.043, 9.679], [-0.132, 3.887, 9.816], [-4.023, 4.065, 9.864], [-3.966, 8.076, 9.967], [-4.258, 1.939, 11.028], [-8.695, 6.17, 11.098], [0.203, 5.922, 11.1], [-0.653, 1.823, 11.489], [-3.646, 6.01, 11.392], [-3.772, 10.388, 11.416], [-7.568, 9.782, 11.622], [2.268, 4.497, 11.971], [-10.496, 5.853, 12.811], [-1.562, 5.854, 12.846], [-7.42, 7.57, 12.765], [-9.272, 3.656, 12.986], [0.106, 3.612, 13.146], [-2.833, 1.718, 13.02], [-8.003, 5.461, 13.755], [-7.56, 11.487, 13.709], [-5.143, 7.476, 13.676], [-2.193, 3.807, 13.848], [1.404, 5.546, 13.805], [-1.316, 9.361, 13.676], [-3.801, 5.585, 13.891], [-6.864, 3.204, 13.866], [-0.702, 1.425, 14.156], [-6.248, 9.47, 13.99], [-0.042, 7.391, 14.2], [-9.489, 7.383, 14.254], [-10.11, 4.985, 14.911], [-3.47, 8.832, 14.766], [2.55, 7.109, 15.062], [-4.156, 3.02, 14.885], [-0.564, 5.068, 15.078], [-6.926, 6.995, 15.145], [-5.562, 4.829, 15.248], [-2.164, 6.803, 15.184], [-4.75, 10.783, 15.276], [-8.12, 8.954, 15.362], [0.605, 2.902, 15.454], [1.218, 8.974, 15.361], [-7.057, 10.912, 16.066], [-1.697, 2.93, 16.087], [-4.48, 6.839, 16.011], [-7.798, 4.806, 16.108], [1.699, 4.923, 16.243], [-1.115, 8.813, 16.074], [-3.083, 4.895, 16.52], [-9.079, 6.846, 16.689], [-6.39, 2.852, 16.478], [0.285, 6.899, 16.702], [-0.412, 0.903, 16.675], [-5.758, 8.876, 16.561], [-6.748, 6.832, 17.439], [-0.811, 4.872, 17.412], [-10.091, 4.819, 17.346], [-3.427, 8.827, 17.209], [-4.114, 2.866, 17.296], [2.568, 6.867, 17.447], [-5.419, 4.93, 17.715], [0.545, 2.991, 17.813], [-4.7, 10.945, 17.701], [-2.116, 6.948, 17.707], [1.204, 8.99, 17.769], [-8.095, 8.959, 17.77], [-4.749, 7.38, 18.537], [1.144, 5.381, 18.67], [-8.144, 5.364, 18.621], [-1.512, 9.401, 18.544], [-2.186, 3.373, 18.616], [-7.468, 11.378, 18.586], [-3.486, 5.485, 19.01], [-9.481, 7.504, 19.005], [-6.796, 3.494, 19.016], [-0.192, 7.521, 19.038], [-0.837, 1.506, 19.039], [-6.116, 9.497, 18.927], [-7.157, 7.487, 19.759], [-1.209, 5.462, 19.759], [-10.524, 5.477, 19.693], [-3.834, 9.473, 19.675], [-4.511, 3.461, 19.739], [2.132, 7.489, 19.747], [-5.825, 5.471, 20.254], [0.11, 3.459, 20.304], [-9.168, 3.483, 20.227], [-2.489, 7.487, 20.251], [-3.164, 1.485, 20.317], [-8.57, 9.471, 20.255], [-4.794, 7.506, 20.959], [1.16, 5.496, 21.036], [-8.127, 5.494, 21.012], [-1.44, 9.526, 20.989], [-2.183, 3.508, 21.06], [-7.532, 11.504, 20.943], [-3.526, 5.37, 21.458], [-9.542, 7.365, 21.364], [-6.735, 3.409, 21.47], [-0.126, 7.413, 21.433], [-0.849, 1.385, 21.436], [-6.179, 9.374, 21.294], [-6.682, 6.9, 22.269], [-0.764, 4.96, 22.29], [-10.152, 4.979, 22.152], [-3.371, 8.988, 22.176], [-4.116, 2.978, 22.352], [2.499, 6.997, 22.257], [-5.415, 4.842, 22.88], [0.521, 2.854, 22.68], [-4.779, 10.822, 22.551], [-2.087, 6.862, 22.582], [1.204, 8.909, 22.735], [-8.108, 8.786, 22.567], [-4.338, 6.925, 23.363], [1.602, 4.861, 23.392], [-7.79, 4.823, 23.342], [-1.052, 8.933, 23.496], [-1.787, 2.927, 23.507], [-7.131, 10.855, 23.236]]}}], "notes_on_the_results": {"notes": ["in cell 2 the two interfaces together are rich in the semiconductor's anions, as the search could choose among a face's endings and add atoms; a real contact with fewer to draw on could have another barrier", "at hole barriers under 0.00 eV the Fermi level is inside r²SCAN's own valence band, whose holes may hold the barrier up", "the search could add or remove atoms at the chemical potentials given, as if from a reservoir, and the interface energy includes what that gained; had the two crystals been their only source, with pure elements left over, the same cells would give 1.61 J/m², or less if those elements reacted in turn"]}, "run_times": ["structure search with the learned potential PET-MAD, 2 runs (216 to 260 atoms): 1,170 to 1,361 s each on 16 vCPUs (AMD EPYC).", "r²SCAN relaxation in our DFT code, 2 runs (216 to 260 atoms): 314 to 348 s each on 60 vCPUs (AMD EPYC).", "r²SCAN single point in our DFT code (216 atoms): 2,080 s on 60 vCPUs (AMD EPYC).", "r²SCAN single point in our DFT code (260 atoms): 294 s on 60 vCPUs (AMD EPYC)."]}